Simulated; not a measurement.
{"material": "amorphous SiO₂/largely crystalline HfO₂ with an oxide layer of 75% La and 25% Nb", "family": "dipole layers between amorphous silica and largely crystalline hafnia", "design": {"dopant": "Nb", "codopant": "La", "share": 75}, "added_cations_1e14_per_cm2": {"La": 5.44, "Nb": 1.81}, "method": "Learned potentials made this structure. NEP89 quenched the two films, and PET-MAD relaxed them, and then, with every mass set to 25 u, melted the middle of the stack at 5000 K, held it at 3200 K for 4.5 ps, cooled it to 1400 K in 9 ps and then to 100 K, and relaxed it. r²SCAN at 500 eV (PAW, Γ point, dipole correction) then relaxed it for up to 12 steps, towards 0.12 eV/Å. Atoms tagged 0 stayed where the potentials put them, and those tagged 2 moved as one body. The undoped stacks' and crystalline oxides' values were calculated beforehand in the DFT code, with the same PAW files. A threshold shift is the vacuum step of a blank, which is the same stack with a layer of HfO₂, less this stack's.", "check_against_measurements": "This method missed its check: for six elements, differences between mean shifts were 0.32 V off, where 0.25 was allowed and predicting no change gives 0.44. That supports a large change's direction, and not its size. The other quantities are unchecked. No measured shift was compared for Nb.", "limits": "There is no silicon channel, gate metal or fixed charge, and the layer was put at the interface by hand. The potentials have no explicit long-range electrostatics. PET-MAD's energies favour large dipoles more than r²SCAN's do, so it probably exaggerates differences between layers. The slab's free faces can set its gap. The melt's height is fixed by an assumed volume for each oxide, which the added thickness mostly repeats.", "note": "This is one small glass. Its step scatters from glass to glass by 0.6 to 1.2 V, depending on the layer, so only the mean of many is a prediction. A state's shares are as the DFT code divides it among the atoms, and another division would give other shares.", "zero_of_the_shifts": "The blank only adds HfO₂ to HfO₂, which should shift nothing, yet its vacuum step lies 0.26 ± 0.05 V from that of the stack with no layer, for an unknown cause. So the zero of these shifts is unsure by about that much, and those from the blank were mostly more negative than the measured ones.", "threshold_shift_of_all_cells_V": {"mean": -0.548, "standard_error": 0.065, "cells": 128, "mean_from_the_stack_with_no_layer": -0.283}, "r2SCAN": {"vacuum_step_hafnia_less_silica_eV": -1.518, "slab_gap_eV": 3.386, "highest_filled_state_shares": {"Si": 0.04, "O": 0.95, "Hf": 0.0, "Nb": 0.0, "La": 0.01}, "lowest_empty_state_shares": {"Si": 0.0, "O": 0.33, "Hf": 0.04, "Nb": 0.57, "La": 0.05}, "threshold_shift_V": 0.897, "largest_force_left_eV_per_angstrom": 0.435, "dopants": {"La": {"effective_coordination_number": 6.03, "oxygen_bond_angstrom": 2.478, "share_of_its_oxygens_on_Si": 0.59, "share_of_its_oxygens_on_Hf": 0.41}, "Nb": {"effective_coordination_number": 4.59, "oxygen_bond_angstrom": 1.927, "share_of_its_oxygens_on_Si": 0.3, "share_of_its_oxygens_on_Hf": 0.5}}, "Si_O_Si_bridges": 38, "oxygens_on_one_Si": 20, "O_O_bonds": 0}, "structure_from_the_learned_potentials": {"cell_angstrom": [10.5, 10.5, 30.0], "elements": "Si O O Si Si O O O O Si O O O Si O Si O Si O O O O Si O Si Si Si Si O O Si O O O Si Si Si Si O O O O Si O O O Si O O O O O O O O Si O O O O O O O O O Si O Si O Si O Si O O O Hf O O Hf O Hf Hf Hf O O Hf Hf O Hf O O O Hf O Hf O O O O O Hf Hf O O Hf O Hf O O O O O O Hf Hf O O Hf O O O O O Hf O Hf O O O Hf O Hf O O O Hf Hf O O Hf O O O O O Nb La O La O O O La La O O O O Nb La O O La O O O", "tags": "0111101011101010110111000111001100110100100001010011111111011110001000012122112121212112222112111121222122111121111221221211222222122112121121211111111111111111111111", "positions_angstrom": [[6.169, 8.598, 8.606], [7.627, 9.659, 11.522], [10.124, 3.224, 9.696], [9.088, 10.068, 10.97], [8.177, 3.359, 12.786], [3.147, 6.063, 6.846], [1.23, 4.963, 10.958], [7.966, 6.501, 6.103], [5.292, 8.093, 9.856], [4.602, 5.423, 14.809], [7.083, 0.876, 19.24], [3.481, 0.656, 8.266], [7.026, 4.546, 12.975], [1.668, 5.991, 7.536], [7.358, 2.105, 12.285], [1.436, 3.488, 6.237], [0.898, 2.663, 12.111], [3.39, 0.228, 15.632], [7.749, 8.847, 8.797], [1.842, 0.828, 15.35], [5.091, 1.292, 10.256], [3.4, 6.676, 11.116], [9.06, 3.06, 6.583], [9.16, 4.525, 7.227], [2.323, 1.757, 8.454], [0.158, 3.719, 11.155], [5.618, 4.761, 12.193], [1.872, 6.408, 10.63], [2.502, 4.258, 5.224], [5.231, 5.897, 5.446], [8.955, 7.961, 9.45], [9.275, 4.163, 11.898], [0.892, 1.212, 8.975], [1.892, 6.64, 9.016], [4.787, 7.508, 11.272], [9.722, 3.547, 15.447], [6.396, 6.218, 6.59], [10.12, 7.93, 12.087], [6.425, 4.864, 7.527], [9.197, 1.808, 7.616], [9.584, 7.43, 13.5], [5.918, 7.503, 7.446], [6.14, 3.351, 6.95], [2.119, 2.193, 6.901], [5.834, 2.175, 8.02], [3.026, 2.803, 9.545], [3.899, 4.96, 5.874], [5.033, 8.603, 12.407], [10.445, 3.09, 5.642], [4.702, 3.563, 6.201], [4.288, 0.652, 14.393], [10.378, 2.376, 16.342], [1.045, 7.482, 11.498], [3.722, 2.078, 12.149], [5.842, 6.299, 11.706], [4.147, 2.597, 10.717], [5.114, 3.901, 10.918], [9.004, 1.005, 10.246], [7.493, 2.953, 6.068], [4.487, 4.605, 13.382], [8.936, 7.334, 10.995], [9.916, 9.221, 9.733], [7.828, 8.075, 15.997], [9.209, 6.753, 8.434], [0.376, 6.528, 6.616], [5.028, 0.92, 8.684], [10.113, 9.592, 12.171], [9.854, 1.72, 9.099], [5.696, 10.062, 8.184], [9.309, 6.097, 6.986], [1.32, 4.409, 7.597], [3.818, 4.023, 17.455], [7.32, 10.116, 22.958], [9.669, 6.116, 20.121], [2.067, 2.38, 24.724], [5.571, 3.751, 23.248], [7.491, 8.36, 18.946], [1.595, 0.18, 17.977], [3.822, 6.335, 24.351], [5.16, 3.297, 18.185], [2.07, 3.75, 23.251], [8.822, 9.93, 19.358], [9.07, 9.002, 23.251], [5.593, 3.149, 21.052], [5.573, 5.19, 24.775], [7.522, 2.452, 20.544], [0.28, 7.801, 20.53], [7.319, 7.59, 22.767], [0.322, 6.337, 24.351], [0.318, 7.589, 22.767], [9.07, 7.631, 24.724], [5.416, 6.287, 20.29], [2.559, 10.107, 19.623], [5.572, 10.44, 24.774], [1.604, 5.54, 16.298], [7.373, 10.104, 14.361], [3.619, 8.399, 19.03], [9.033, 10.323, 17.249], [2.068, 7.63, 24.726], [8.602, 4.419, 16.288], [2.07, 9.001, 23.252], [7.322, 6.336, 24.35], [3.815, 7.589, 22.768], [3.13, 6.029, 15.07], [0.321, 1.087, 24.349], [0.32, 10.114, 22.961], [1.522, 2.112, 17.432], [7.702, 3.631, 18.87], [0.462, 7.122, 16.258], [3.178, 9.165, 16.049], [0.317, 2.338, 22.765], [1.822, 6.28, 20.35], [2.862, 3.248, 18.716], [0.538, 4.609, 19.928], [6.919, 7.547, 20.673], [9.07, 10.44, 24.774], [3.814, 2.338, 22.765], [5.529, 1.19, 17.915], [0.322, 4.866, 22.961], [2.071, 10.439, 24.775], [10.254, 8.328, 18.636], [5.568, 2.381, 24.72], [2.26, 1.081, 20.985], [3.679, 7.211, 20.644], [2.073, 5.188, 24.776], [3.821, 1.087, 24.349], [9.068, 2.381, 24.72], [3.821, 4.865, 22.961], [5.568, 7.631, 24.722], [9.071, 3.752, 23.249], [6.828, 2.047, 16.619], [7.321, 1.088, 24.347], [3.82, 10.114, 22.961], [6.662, 5.801, 17.551], [9.317, 3.464, 21.078], [5.57, 9.002, 23.25], [3.678, 2.548, 20.557], [7.316, 2.341, 22.764], [0.487, 4.468, 14.976], [0.256, 1.57, 20.873], [9.072, 5.19, 24.774], [0.337, 10.154, 20.106], [7.322, 4.867, 22.959], [5.496, 8.748, 21.159], [4.984, 4.352, 16.036], [7.536, 9.864, 16.153], [0.687, 9.327, 16.261], [2.162, 8.719, 21.131], [9.017, 6.552, 17.669], [0.535, 4.976, 17.975], [3.406, 5.608, 17.689], [8.913, 8.63, 21.088], [5.818, 0.457, 12.582], [2.307, 2.675, 13.8], [3.757, 1.191, 16.921], [8.906, 2.973, 14.192], [8.85, 0.895, 20.864], [1.979, 3.652, 21.154], [6.918, 3.955, 17.232], [7.309, 7.687, 13.367], [0.392, 2.536, 19.144], [5.654, 6.636, 14.846], [4.87, 7.538, 17.087], [2.615, 3.544, 16.332], [5.85, 9.851, 17.006], [4.238, 0.853, 19.545]]}, "structure_after_r2SCAN": {"cell_angstrom": [10.5, 10.5, 30.0], "elements": "Si O O Si Si O O O O Si O O O Si O Si O Si O O O O Si O Si Si Si Si O O Si O O O Si Si Si Si O O O O Si O O O Si O O O O O O O O Si O O O O O O O O O Si O Si O Si O Si O O O Hf O O Hf O Hf Hf Hf O O Hf Hf O Hf O O O Hf O Hf O O O O O Hf Hf O O Hf O Hf O O O O O O Hf Hf O O Hf O O O O O Hf O Hf O O O Hf O Hf O O O Hf Hf O O Hf O O O O O Nb La O La O O O La La O O O O Nb La O O La O O O", "tags": "0111101011101010110111000111001100110100100001010011111111011110001000012122112121212112222112111121222122111121111221221211222222122112121121211111111111111111111111", "positions_angstrom": [[6.169, 8.598, 8.606], [7.599, 9.67, 11.518], [10.096, 3.252, 9.633], [9.046, 10.096, 10.962], [8.029, 3.269, 12.668], [3.147, 6.063, 6.846], [1.097, 5.032, 10.951], [7.966, 6.501, 6.103], [5.304, 8.096, 9.871], [4.425, 5.195, 14.8], [6.458, 0.35, 19.279], [3.481, 0.656, 8.266], [6.943, 4.487, 12.977], [1.668, 5.991, 7.536], [7.122, 2.105, 12.12], [1.436, 3.488, 6.237], [0.839, 2.666, 12.006], [2.956, -0.178, 15.457], [7.749, 8.847, 8.797], [1.423, 0.419, 15.153], [5.054, 1.289, 10.251], [3.381, 6.667, 11.11], [9.06, 3.06, 6.583], [9.16, 4.525, 7.227], [2.323, 1.757, 8.454], [0.076, 3.745, 11.105], [5.553, 4.733, 12.17], [1.84, 6.437, 10.638], [2.502, 4.258, 5.224], [5.231, 5.897, 5.446], [8.952, 7.962, 9.458], [9.166, 4.094, 11.853], [0.892, 1.212, 8.975], [1.892, 6.64, 9.016], [4.783, 7.471, 11.265], [9.402, 3.235, 15.38], [6.396, 6.218, 6.59], [10.125, 8.005, 12.095], [6.425, 4.864, 7.527], [9.197, 1.808, 7.616], [9.64, 7.599, 13.57], [5.918, 7.503, 7.446], [6.14, 3.351, 6.95], [2.119, 2.193, 6.901], [5.834, 2.175, 8.02], [3.003, 2.81, 9.543], [3.899, 4.96, 5.874], [5.032, 8.522, 12.446], [10.445, 3.09, 5.642], [4.702, 3.563, 6.201], [3.853, 0.339, 14.242], [10.032, 2.013, 16.212], [1.054, 7.548, 11.513], [3.708, 2.07, 12.143], [5.832, 6.267, 11.7], [4.124, 2.6, 10.71], [5.063, 3.919, 10.862], [9.002, 1.039, 10.262], [7.493, 2.953, 6.068], [4.377, 4.567, 13.296], [8.963, 7.354, 11.024], [9.891, 9.242, 9.732], [7.82, 8.064, 15.9], [9.209, 6.753, 8.434], [0.376, 6.528, 6.616], [5.028, 0.92, 8.684], [10.108, 9.669, 12.146], [9.854, 1.72, 9.099], [5.696, 10.062, 8.184], [9.309, 6.097, 6.986], [1.32, 4.409, 7.597], [3.392, 3.606, 17.436], [6.736, 9.576, 22.914], [9.149, 5.585, 20.018], [1.482, 1.84, 24.68], [4.986, 3.212, 23.204], [6.949, 7.895, 18.913], [1.083, -0.282, 17.783], [3.238, 5.796, 24.307], [4.74, 2.8, 17.998], [1.486, 3.21, 23.207], [8.298, 9.474, 19.339], [8.485, 8.462, 23.207], [5.006, 2.62, 20.996], [4.989, 4.65, 24.731], [6.956, 1.932, 20.514], [-0.297, 7.245, 20.515], [6.734, 7.05, 22.723], [-0.262, 5.797, 24.307], [-0.267, 7.049, 22.723], [8.486, 7.092, 24.68], [4.859, 5.801, 20.244], [1.901, 9.614, 19.502], [4.988, 9.9, 24.73], [1.308, 5.236, 16.284], [7.137, 9.993, 14.317], [3.043, 7.952, 18.956], [8.612, 10.109, 17.359], [1.483, 7.09, 24.682], [8.18, 3.976, 16.22], [1.485, 8.461, 23.208], [6.738, 5.797, 24.306], [3.231, 7.049, 22.724], [2.934, 5.75, 15.132], [-0.264, 0.548, 24.305], [-0.264, 9.575, 22.917], [1.121, 1.666, 17.345], [7.193, 3.016, 18.782], [0.285, 6.886, 16.326], [2.79, 8.761, 15.84], [-0.268, 1.799, 22.721], [1.309, 5.765, 20.308], [2.438, 2.82, 18.67], [0.06, 4.157, 19.783], [6.368, 7.048, 20.605], [8.486, 9.9, 24.73], [3.229, 1.799, 22.721], [4.992, 0.696, 17.888], [-0.262, 4.326, 22.917], [1.487, 9.899, 24.731], [9.696, 7.876, 18.686], [4.983, 1.842, 24.676], [1.689, 0.563, 20.928], [3.14, 6.753, 20.562], [1.489, 4.649, 24.732], [3.236, 0.548, 24.305], [8.483, 1.842, 24.676], [3.236, 4.325, 22.917], [4.984, 7.091, 24.678], [8.486, 3.213, 23.205], [6.485, 1.34, 16.571], [6.737, 0.548, 24.303], [3.235, 9.575, 22.917], [6.344, 5.333, 17.619], [8.738, 2.96, 21.033], [4.985, 8.463, 23.206], [3.094, 2.002, 20.531], [6.731, 1.801, 22.72], [0.113, 4.249, 14.995], [-0.286, 1.174, 20.778], [8.487, 4.65, 24.73], [-0.207, 9.782, 19.992], [6.737, 4.328, 22.915], [4.921, 8.228, 21.108], [4.729, 4.0, 15.927], [7.146, 9.918, 16.147], [0.028, 9.033, 15.818], [1.568, 8.218, 21.067], [8.597, 6.279, 17.486], [0.135, 4.62, 17.863], [3.053, 5.183, 17.7], [8.371, 8.123, 21.077], [5.668, 0.376, 12.539], [2.135, 2.304, 13.73], [3.287, 0.747, 16.787], [8.704, 2.707, 14.036], [8.322, 0.432, 20.825], [1.372, 3.102, 21.1], [6.495, 3.568, 17.178], [7.226, 7.623, 13.478], [-0.057, 2.114, 19.02], [5.478, 6.41, 14.949], [4.339, 7.28, 16.993], [2.268, 3.159, 16.264], [5.453, 9.434, 16.906], [3.612, 0.367, 19.421]]}, "run_times": ["melt and quench of 2 cells with the learned potential PET-MAD, 64 runs (166 atoms): 2,450 to 6,468 s each on 4 vCPUs (AMD EPYC, Intel Xeon).", "r²SCAN relaxation, 128 runs (166 atoms): 124 to 1,191 s each on 16 vCPUs (AMD EPYC, Intel Xeon).", "HSE06 single point, 4 runs (166 atoms): 526 to 824 s each on 16 vCPUs (AMD EPYC, Intel Xeon)."]}